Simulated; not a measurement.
{"formula": "Cu12Sb4S13", "space_group": "I-43m", "property": "relaxed structure and ground state", "method": {"name": "revPBE+D3", "program": "dft", "in_general": "The crystal is relaxed with density functional theory in a plane-wave PAW code, using revPBE+D3, with spin. That is revPBE, a GGA functional, with the D3(BJ) correction for dispersion forces. DFT starts from a learned potential's guess (PET-MAD or PET-OMat) where that lies near the starting structure, and from the starting structure too where the guess goes far. A few collinear magnetic orders are tried wherever a moment survives, and the relaxation keeps the starting symmetry unless such an order lowers it. All this is at 0 K, for perfectly ordered crystals, without zero-point energy, spin–orbit coupling or a Hubbard U."}, "values": {"volume_Å3_per_atom": 17.87, "density_g_per_cm3": 5.34, "formation_energy_eV_per_atom": -0.195, "band_gap_eV": 0.0, "magnetic_order": "none"}, "structure": {"cell": {"a": 10.119}, "sites": [["Cu", "12d", 0.25, 0.5, 0], ["Cu", "12e", 0.2227, 0, 0], ["Sb", "8c", 0.2213, 0.2213, 0.2213], ["S", "2a", 0, 0, 0], ["S", "24g", 0.1177, 0.1177, 0.6352]], "relaxed_in": "revPBE+D3", "starting_structure": "a measured one from the Crystallography Open Database", "before_relaxation": {"space_group": "I-43m", "cell": {"a": 10.329}, "sites": [["Cu", "12d", 0.25, 0.5, 0], ["Cu", "12e", 0.2178, 0, 0], ["Sb", "8c", 0.2313, 0.2313, 0.2313], ["S", "2a", 0, 0, 0], ["S", "24g", 0.116, 0.116, 0.6369]]}}, "measured": ["Measured at 295 K: a = 10.329 Å (Pfitzner et al., Acta Crystallographica B, 1997; COD 2101864). The relaxed volume is 6.0% smaller. In the measured cell, the relaxed fractional coordinates put every atom within 0.18 Å of its measured place."], "notes_on_the_results": {"notes": ["Relaxed Cu₁₂Sb₄S₁₃: space group I-43m, 29 atoms in the primitive cell, 17.87 Å³ per atom, 5.34 g/cm³", "Neighbours: Cu1 has 4 S at 2.25 Å [CuS₄ tetrahedron]. Cu2 has 3 S (2 at 2.21 and 1 at 2.25 Å) and 2 Sb at 3.17 Å [distorted CuS₃ trigonal plane]. Sb has 3 S at 2.46 Å and 3 Cu at 3.17 Å. S1 has 6 Cu at 2.25 Å. S2 has 3 Cu (1 at 2.21 and 2 at 2.25 Å) and 1 Sb at 2.46 Å. The shortest Cu–Cu distance is 3.19 Å.", "Formation energy: −0.195 eV per atom, from fcc Cu (space group Fm-3m), rhombohedral Sb (space group R-3m) and orthorhombic S₈ (space group Fddd).", "Magnetism: no moments. No lower state came from starting with parallel or opposed spins. The first, coarse run had moments, which died in the relaxation.", "Band gap (revPBE+D3): none, so it is a metal. Its Fermi level lies about 0.1 eV below a gap of about 1.0 eV, with 2 holes between them for every 29 atoms. The density of states at the Fermi level, averaged over about 0.1 eV, is 0.81 per eV per atom."]}, "run_times": {"this_calculation": ["revPBE+D3 single point, 7 runs (29 atoms): from 23 s (4×4×4 k-mesh, light settings) to 2.5 min (4×4×4 k-mesh, spin-polarised, light settings) on 4 vCPUs, summing to 11 min.", "revPBE+D3 single point, 4 runs (spin-polarised, light settings): from 30 s (58 atoms, 32 k-points) to 82 s (29 atoms, 4×4×4 k-mesh) on 16 vCPUs (AMD EPYC), summing to 3.8 min.", "revPBE+D3 relaxation, 2 runs (29 atoms, 5×5×5 k-mesh, spin-polarised, 5 steps): 3.7 to 4.6 min each on 16 vCPUs.", "revPBE+D3 single point with band energies (29 atoms, 5×5×5 k-mesh, bands at 29 k-points): 23 s on 16 vCPUs (AMD EPYC).", "s-dftd3, D3 dispersion energies at several volumes (29 atoms): 1 s on 4 vCPUs (AMD EPYC).", "Together these used 4.0 vCPU-hours."]}}